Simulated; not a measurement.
{"series": "Molecular crystals with Te bonded to S, and no metal", "what_changes": "the molecule", "about": "These values are gathered from the members' own records, and the series may have further members that aren't given here. A pair of members is compared in the methods that have both. The methods disagree on it if two put it in opposite orders, each by more than any stated margin, and it's otherwise too close to tell if one is within that margin. Signs are counted likewise. A percentage is null where the mean size is within the margin. Agreement between methods doesn't show that they're right.", "quantities": [{"quantity": "the static energy of sublimation, in kJ/mol", "methods_and_checks": ["Plane-wave PAW DFT in VASP 6.6.1, at 520 eV, without spin–orbit coupling. rev-vdW-DF2 relaxed the crystal, with its cell and in its starting symmetry unless a mode at Γ proved clearly unstable, and the free molecule. r²SCAN-D4, r²SCAN+rVV10 and, in all but the dearest crystals, PBE0-D4 are single points on those structures. The compound is taken to stay this crystal and to evaporate whole: melting, other crystal forms, the loss of a ligand and decomposition weren't calculated, so a value doesn't show that it can be sublimed. In a check against measurements, rev-vdW-DF2 met our marks for enthalpies and temperatures, but missed our mark for changes between like compounds. They're mostly halides, carbonyls, cyclopentadienyls and β-diketonates, with no amide or alkoxide. Some vibrations, single points and gases' shapes were redone after its first scores. On 69 measured crystals the enthalpy's mean error was 13% in rev-vdW-DF2, 13% in r²SCAN-D4, 19% in r²SCAN+rVV10 and 11% in PBE0-D4, with biases of +8%, +3%, +17% and +3%. Part of that is the measurements', as two of one compound differ by 13% on average, in the 39 that have several. In rev-vdW-DF2 the change between 92 like pairs was off by 14 kJ/mol (81% of its mean size), with the right sign in 40 of the 53 changes of 10 kJ/mol or more. On 29, the kelvins at which a measured pressure is reached were off by 8%, 12%, 8% and 12%, in that order of methods, and the pressures by a mean 1.0, 1.6, 1.0 and 1.7 powers of ten. For the 16 metal-organics, hypothetical packings included, log10 of the calculated pressure over the measured one averaged +1.2, +1.9, +0.1 and +2.4, and 9 M(acac)3's entropies of sublimation were 12 to 20% too high, which r²SCAN+rVV10's high enthalpies offset. Hypothetical packings were off by 24% in 25 enthalpies and 15% in 6 temperatures, in rev-vdW-DF2. The worst temperature, ZrBr4's, was off by -44%."], "members": [{"member": "C6H14S2Te (CC(C)S[Te]SC(C)C) in P-1, COD 4322180", "rev-vdW-DF2": 110.6, "r²SCAN-D4": 90.8, "r²SCAN+rVV10": 101.7, "PBE0-D4": 96.1}, {"member": "C8H18S2Te (CC(C)(C)S[Te]SC(C)(C)C) in C2/c, COD 4322181", "rev-vdW-DF2": 110.0, "r²SCAN-D4": 90.7, "r²SCAN+rVV10": 103.7, "PBE0-D4": 95.7}, {"member": "C10H16N2S4Te (S=C(S[Te]SC(=S)N1CCCC1)N1CCCC1) in P2_1/c, COD 7005223", "rev-vdW-DF2": 181.0, "r²SCAN-D4": 160.4, "r²SCAN+rVV10": 175.4, "PBE0-D4": 171.4}], "agreement": {"margin": 2.0, "all methods": {"on_each_member's_sign": {"agree": 3, "disagree": 0}, "on_each_pair's_order": {"agree": 2, "disagree": 0, "too_close_to_tell": 1}}, "r²SCAN-D4 against rev-vdW-DF2": {"on_each_member's_sign": {"agree": 3, "disagree": 0}, "on_each_pair's_order": {"agree": 2, "disagree": 0, "too_close_to_tell": 1}, "mean_difference": -19.9, "mean_absolute_difference_as_percent_of_the_mean_size": 14.9, "mean_absolute_difference_in_changes_between_members_as_percent_of_their_mean_size": 1.8}, "r²SCAN+rVV10 against rev-vdW-DF2": {"on_each_member's_sign": {"agree": 3, "disagree": 0}, "on_each_pair's_order": {"agree": 2, "disagree": 0, "too_close_to_tell": 1}, "mean_difference": -6.93, "mean_absolute_difference_as_percent_of_the_mean_size": 5.2, "mean_absolute_difference_in_changes_between_members_as_percent_of_their_mean_size": 4.6}, "PBE0-D4 against rev-vdW-DF2": {"on_each_member's_sign": {"agree": 3, "disagree": 0}, "on_each_pair's_order": {"agree": 2, "disagree": 0, "too_close_to_tell": 1}, "mean_difference": -12.8, "mean_absolute_difference_as_percent_of_the_mean_size": 9.6, "mean_absolute_difference_in_changes_between_members_as_percent_of_their_mean_size": 6.9}}}, {"quantity": "the temperature at which the crystal's vapour pressure is 133 Pa, in K", "methods_and_checks": ["Plane-wave PAW DFT in VASP 6.6.1, at 520 eV, without spin–orbit coupling. rev-vdW-DF2 relaxed the crystal, with its cell and in its starting symmetry unless a mode at Γ proved clearly unstable, and the free molecule. r²SCAN-D4, r²SCAN+rVV10 and, in all but the dearest crystals, PBE0-D4 are single points on those structures. The compound is taken to stay this crystal and to evaporate whole: melting, other crystal forms, the loss of a ligand and decomposition weren't calculated, so a value doesn't show that it can be sublimed. Every method shares rev-vdW-DF2's harmonic vibrations. The crystal has no thermal expansion or disorder, which overstates the entropy of sublimation and the pressure. The gas is ideal, with one conformer and any mirror image. Above its melting point the real pressure is the liquid's, which is lower. In a check against measurements, rev-vdW-DF2 met our marks for enthalpies and temperatures, but missed our mark for changes between like compounds. They're mostly halides, carbonyls, cyclopentadienyls and β-diketonates, with no amide or alkoxide. Some vibrations, single points and gases' shapes were redone after its first scores. On 69 measured crystals the enthalpy's mean error was 13% in rev-vdW-DF2, 13% in r²SCAN-D4, 19% in r²SCAN+rVV10 and 11% in PBE0-D4, with biases of +8%, +3%, +17% and +3%. Part of that is the measurements', as two of one compound differ by 13% on average, in the 39 that have several. In rev-vdW-DF2 the change between 92 like pairs was off by 14 kJ/mol (81% of its mean size), with the right sign in 40 of the 53 changes of 10 kJ/mol or more. On 29, the kelvins at which a measured pressure is reached were off by 8%, 12%, 8% and 12%, in that order of methods, and the pressures by a mean 1.0, 1.6, 1.0 and 1.7 powers of ten. For the 16 metal-organics, hypothetical packings included, log10 of the calculated pressure over the measured one averaged +1.2, +1.9, +0.1 and +2.4, and 9 M(acac)3's entropies of sublimation were 12 to 20% too high, which r²SCAN+rVV10's high enthalpies offset. Hypothetical packings were off by 24% in 25 enthalpies and 15% in 6 temperatures, in rev-vdW-DF2. The worst temperature, ZrBr4's, was off by -44%."], "members": [{"member": "C6H14S2Te (CC(C)S[Te]SC(C)C) in P-1, COD 4322180", "rev-vdW-DF2": 392.0, "r²SCAN-D4": 318.0, "r²SCAN+rVV10": 359.0, "PBE0-D4": 338.0}, {"member": "C8H18S2Te (CC(C)(C)S[Te]SC(C)(C)C) in C2/c, COD 4322181", "rev-vdW-DF2": 380.0, "r²SCAN-D4": 311.0, "r²SCAN+rVV10": 358.0, "PBE0-D4": 329.0}], "agreement": {"margin": 5.0, "all methods": {"on_each_member's_sign": {"agree": 2, "disagree": 0}, "on_each_pair's_order": {"agree": 0, "disagree": 0, "too_close_to_tell": 1}}, "r²SCAN-D4 against rev-vdW-DF2": {"on_each_member's_sign": {"agree": 2, "disagree": 0}, "on_each_pair's_order": {"agree": 1, "disagree": 0}, "mean_difference": -71.5, "mean_absolute_difference_as_percent_of_the_mean_size": 18.5, "mean_absolute_difference_in_changes_between_members_as_percent_of_their_mean_size": 41.7}, "r²SCAN+rVV10 against rev-vdW-DF2": {"on_each_member's_sign": {"agree": 2, "disagree": 0}, "on_each_pair's_order": {"agree": 0, "disagree": 0, "too_close_to_tell": 1}, "mean_difference": -27.5, "mean_absolute_difference_as_percent_of_the_mean_size": 7.1, "mean_absolute_difference_in_changes_between_members_as_percent_of_their_mean_size": 91.7}, "PBE0-D4 against rev-vdW-DF2": {"on_each_member's_sign": {"agree": 2, "disagree": 0}, "on_each_pair's_order": {"agree": 1, "disagree": 0}, "mean_difference": -52.5, "mean_absolute_difference_as_percent_of_the_mean_size": 13.6, "mean_absolute_difference_in_changes_between_members_as_percent_of_their_mean_size": 25.0}}}]}